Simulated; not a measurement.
{"film": "amorphous MgSiO₃", "guest": "Sc", "charge": "+3", "method": "Plane-wave PAW DFT in our DFT code, at Γ, in fixed periodic cells with one added atom of the guest. Many starts were proposed by a learned potential, and r²SCAN found every structure here, with a cutoff of 330 eV, coarse grids and a held total spin. Energies are single points at those structures, with a free spin and the program's search for lower electronic states, in r²SCAN, r²SCAN+rVV10 and PBEsol at 570 eV, and in HSE06 and DD-PBE0 at 510 eV. (The cutoffs are smooth, and the program's warnings quote their upper ends, 10% higher.) Another method may prefer another site, spin or path than r²SCAN's. DD-PBE0 is PBE0 with 1/ε∞ of exact exchange, here 0.4. A full shell with a wide gap was tested for a magnetic state only in r²SCAN. There is no spin–orbit coupling, and no thermal or zero-point term. A cell's highest filled and lowest empty Kohn–Sham levels are given where they lie at the guest, shifted for its images, which can put them outside the gap.", "cells": "The film is modelled by 5 periodic cells, with no surface, which were chosen from 8 for a low energy and a wide gap. They were quenched from the melt, with springs to keep hot anions from pairing: 5 by the learned potential NEP89, under 1 GPa, at a median of about 9 K/ps. The learned potential PET-MAD-S 1.6 then annealed each briefly and kept whichever of 210 or more local disturbances lowered it, and r²SCAN+rVV10 relaxed it to zero stress. This record uses 2 of them.", "check_against_measurements": "This film and charge haven't been checked. In the method's main check, which it missed, singly charged ions' barriers in SiO₂ and As₂Se₃ were about a quarter too low. Six looser comparisons were from 56% too low to 31% too high, and four disputed or doubtful measurements were missed by factors of 2 to 9.", "known_errors": "Cells' barriers scatter by a median 21% of their mean. A missed chain leaves a barrier too high, and a missed site too low. Searched twice as hard from another seed, 11 barriers under 2.8 eV moved by a mean of 7% (37% at worst). Higher ones are usually too high: 11 moved by a mean of 12% (39% at worst), mostly downwards. The RPA, at r²SCAN's structures, differed from 113 full shells' barriers by a mean of 4%, and VASP's r²SCAN from 14 barriers by 1%. In cells four times as large, 9 barriers at charge +1 moved by a mean of 1.4%, and 3 other saddles weren't found again. Real films have rarer and deeper traps, and other defects, than a few small cells do.", "film_alone": {"atoms_in_a_cell": {"Mg": 22, "O": 66, "Si": 22}, "density_g_per_cm3": 2.81, "r²SCAN_permittivity_at_Γ_as_a_median_of_three_cells": {"static": 7.14, "optical": 2.53}, "gap_at_Γ_eV": {"r²SCAN": 4.49, "r²SCAN+rVV10": 4.39, "PBEsol": 3.8, "HSE06": 5.57, "DD-PBE0": 7.84}}, "definitions": "A cell's barrier is the highest top on the lowest chain of hops found that takes the guest from its lowest site to a site at least 10 Å away, and counts from the lowest site. The search, in r²SCAN, pulled the guest from the low sites in many directions, ran elastic bands between some of them, converged the saddles that mattered, and relaxed to both sides of each. The other methods were run only at the first site and r²SCAN's one or two highest tops, so they can miss their own highest. It's that atom's own barrier, with no field and no other defect. The charge is the whole cell's, and the barrier has no correction for its images. The film's strain energy is that of its atoms as they stand, with the guest taken away, over the untouched film. Its lasting change compares the last site with the first, each emptied and relaxed. Two of the film's atoms count as bonded up to 0.33 Å over their covalent radii's sum, unless both are Si, Ge, B or P and they share two or more N, O or C neighbours. A bond is listed as broken or made only if their distance also changes by over 0.5 Å, and a metal's contacts with metals, Si or Ge aren't listed.", "this_charge's_mean_energy_over_the_stablest_at_mid-gap_eV": {"r²SCAN": 0.0, "HSE06": 0.0}, "methods_spread_percent_of_r²SCAN's": 13, "methods_agree_on_the_cells'_order": true, "by_cell": {"cell 1": {"search": "12 paths that a learned potential proposed, 407 pulls and 24 bands met 196 sites and 50 converged saddles, in 18,224 force calls, of which the last 4,808 gained little or nothing. It had gone on from a lower site that was found after it first ended.", "r²SCAN": {"lowest_site": {"film's_bonds_changed": {"broken": {"Mg–O": 8}, "made": {"Mg–O": 6}}, "neighbours_Å": "O 2.06, O 2.06, O 2.08, O 2.16, O 2.17, O 2.19", "guest's_Bader_charge_e": 2.11, "cell's_moment_μB": 0, "film's_strain_energy_eV": 6.07, "atoms_within_3.6_Å_of_the_guest_xyz": "O 1.12 -0.56 1.64; O 0.19 0.61 -1.96; O 0.81 1.85 0.47; O 1.41 -1.32 -0.97; O -2.15 0.02 -0.27; O -0.96 -1.82 0.75; Si 1.24 -0.54 -2.37; Si -2.41 -1.55 -0.01; Si -0.43 2.58 1.23; O -0.90 1.58 2.41; O -1.52 2.75 -0.04; Mg -0.61 2.39 -1.96; Mg 2.13 -2.25 0.64; Mg -0.43 -0.45 3.13; Si 2.52 0.09 2.20; O -2.16 -2.35 -1.43; Si -0.58 -3.20 1.55"}, "highest_top": {"distance_from_the_lowest_site_Å": 6.7, "film's_bonds_changed_since_then": {"broken": {"Mg–O": 8}, "made": {"Mg–O": 10}}, "neighbours_Å": "O 2.04, O 2.07, O 2.12, O 2.16, O 2.17, O 2.88", "guest's_Bader_charge_e": 2.12, "cell's_moment_μB": 0, "lowest_empty_level": {"over_the_film's_valence_edge_eV": 1.72, "share_on_the_guest": 0.74}, "film's_strain_energy_eV": 5.75, "atoms_within_3.6_Å_of_the_guest_xyz": "O -1.68 -0.74 0.89; O -0.31 1.83 0.92; O 1.60 0.40 1.33; O 1.86 -0.69 -0.86; O -1.64 0.34 -1.38; Si 0.70 1.53 2.15; Si -2.69 -0.76 -0.44; Si 2.77 -0.44 0.49; O 1.49 2.17 -1.17; O -0.18 -1.51 -2.56; Si -1.03 -0.21 -2.87; Mg -0.54 2.43 -1.78; O -0.25 0.68 3.20; O -0.13 1.11 -3.18; O 0.22 -3.38 -0.37; Mg 1.42 -2.51 -1.88; O -2.45 -2.18 -1.10; Mg -2.36 0.06 2.69"}, "hops": [{"top_eV": 2.73, "neighbours_at_the_top_Å": "O 1.97, O 1.98, O 2.05, O 2.07, O 2.93", "next_site_eV": 0.88, "neighbours_there_Å": "O 2.04, O 2.15, O 2.17, O 2.17, O 2.17, O 2.28", "guest_moves_Å": 2.6, "film's_largest_move_Å": 3.2}, {"top_eV": 3.01, "neighbours_at_the_top_Å": "O 2.06, O 2.09, O 2.11, O 2.16, O 2.31, O 2.79, O 2.90", "next_site_eV": 1.12, "neighbours_there_Å": "O 2.01, O 2.02, O 2.18, O 2.21, O 2.33, O 2.48, O 2.68", "guest_moves_Å": 3.4, "film's_largest_move_Å": 3.1, "lesser_sites_passed": 6}, {"top_eV": 3.49, "neighbours_at_the_top_Å": "O 2.04, O 2.07, O 2.12, O 2.16, O 2.17, O 2.88", "next_site_eV": 1.66, "neighbours_there_Å": "O 1.97, O 2.02, O 2.04, O 2.05, O 2.96", "guest_moves_Å": 4.2, "film's_largest_move_Å": 3.1, "lesser_sites_passed": 3}, {"top_eV": 3.05, "neighbours_at_the_top_Å": "O 1.93, O 1.97, O 1.97, O 2.49, O 2.75, O 2.75", "next_site_eV": 2.37, "neighbours_there_Å": "O 2.01, O 2.04, O 2.14, O 2.15, O 2.31, O 2.58, O 2.63", "guest_moves_Å": 2.2, "film's_largest_move_Å": 1.2, "lesser_sites_passed": 1}, {"top_eV": 2.92, "neighbours_at_the_top_Å": "O 2.02, O 2.02, O 2.12, O 2.21, O 2.21, O 2.81", "next_site_eV": 2.2, "neighbours_there_Å": "O 2.05, O 2.08, O 2.12, O 2.16, O 2.18, O 2.71, O 2.92", "guest_moves_Å": 0.6, "film's_largest_move_Å": 1.1}, {"top_eV": 2.77, "neighbours_at_the_top_Å": "O 2.05, O 2.06, O 2.09, O 2.15, O 2.21, O 2.23", "next_site_eV": 1.22, "neighbours_there_Å": "O 2.01, O 2.04, O 2.05, O 2.12, O 2.27, O 2.33, O 2.74", "guest_moves_Å": 3.5, "film's_largest_move_Å": 1.9, "lesser_sites_passed": 4}], "film's_bonds_changed_at_the_end": {"broken": {"Mg–O": 8}, "made": {"Mg–O": 10}}, "lasting_change_in_the_film_eV": -0.24}}, "cell 2": {"search": "4 paths that a learned potential proposed, 256 pulls (3 of them drawing together atoms of the film that had lost a bond) and 12 bands met 161 sites and 29 converged saddles, in 12,102 force calls, of which the last 7,302 gained little or nothing.", "r²SCAN": {"lowest_site": {"film's_bonds_changed": {"broken": {"Mg–O": 19, "Si–O": 1}, "made": {"Mg–O": 15, "Si–O": 1}}, "neighbours_Å": "O 2.08, O 2.08, O 2.13, O 2.15, O 2.19, O 2.26, O 2.83", "guest's_Bader_charge_e": 2.14, "cell's_moment_μB": 0, "film's_strain_energy_eV": 5.2, "atoms_within_3.6_Å_of_the_guest_xyz": "O 1.03 1.63 -0.78; O -0.09 -0.97 -1.84; O 1.76 -0.95 0.74; O -0.49 -1.98 0.69; O 0.49 1.19 1.76; O -1.57 1.61 0.21; Si 1.03 -2.29 1.27; O -1.71 0.02 2.26; Mg -0.04 2.95 0.39; Si -2.67 0.86 1.13; Mg 2.48 0.62 1.78; Si 0.47 -0.14 -3.12; Si -0.49 0.90 3.01; Mg 0.15 -2.95 -1.36; O -3.35 -0.23 0.15; Si 2.07 1.77 -2.01; O 2.05 0.31 -2.77; Mg -1.72 -2.09 2.33"}, "highest_top": {"distance_from_the_lowest_site_Å": 9.2, "film's_bonds_changed_since_then": {"broken": {"Mg–O": 14, "Si–O": 1}, "made": {"Mg–O": 14, "Si–O": 1}}, "neighbours_Å": "O 1.94, O 2.03, O 2.11, O 2.19, O 2.36", "guest's_Bader_charge_e": 2.12, "cell's_moment_μB": 0, "lowest_empty_level": {"over_the_film's_valence_edge_eV": 2.2, "share_on_the_guest": 0.75}, "film's_strain_energy_eV": 6.74, "atoms_within_3.6_Å_of_the_guest_xyz": "O 1.79 -0.73 -0.15; O -1.06 0.83 1.52; O -1.20 -1.74 0.06; O -1.96 0.41 -0.88; O 1.27 1.82 0.82; Si -2.42 1.11 0.69; Si -2.33 -1.32 -1.02; Si 1.72 -2.30 -0.66; O 0.17 0.83 -2.92; Mg 0.40 1.65 2.66; O 0.78 -2.25 -2.09; Mg 3.08 0.88 0.39; O -0.02 3.11 -1.00; Si 0.62 3.25 0.44; O 1.06 -3.18 0.49; Mg -1.81 1.29 -2.76; O -1.80 -1.85 -2.46; Mg 1.26 2.40 -2.34"}, "hops": [{"top_eV": 3.28, "neighbours_at_the_top_Å": "O 1.94, O 1.97, O 2.04, O 2.17, O 2.84", "next_site_eV": 0.82, "neighbours_there_Å": "O 2.10, O 2.10, O 2.10, O 2.14, O 2.15, O 2.16", "guest_moves_Å": 3.1, "film's_largest_move_Å": 2.9, "lesser_sites_passed": 6}, {"top_eV": 3.29, "neighbours_at_the_top_Å": "O 1.94, O 2.00, O 2.07, O 2.12, O 2.13, O 2.88", "next_site_eV": 2.36, "neighbours_there_Å": "O 1.92, O 2.04, O 2.06, O 2.10, O 2.24, O 2.85", "guest_moves_Å": 0.8, "film's_largest_move_Å": 4.1, "lesser_sites_passed": 2}, {"top_eV": 3.4, "neighbours_at_the_top_Å": "O 1.85, O 2.00, O 2.06, O 2.07", "next_site_eV": 1.59, "neighbours_there_Å": "O 1.96, O 2.06, O 2.16, O 2.36, O 2.39, O 2.61, O 2.74", "guest_moves_Å": 2.6, "film's_largest_move_Å": 2.4}, {"top_eV": 3.63, "neighbours_at_the_top_Å": "O 1.94, O 2.08, O 2.11, O 2.23, O 2.82", "next_site_eV": 2.04, "neighbours_there_Å": "O 1.99, O 2.04, O 2.11, O 2.17, O 2.23, O 2.36", "guest_moves_Å": 4.1, "film's_largest_move_Å": 1.1, "lesser_sites_passed": 5}, {"top_eV": 3.15, "neighbours_at_the_top_Å": "O 1.99, O 2.01, O 2.17, O 2.31, O 2.32, O 2.34", "next_site_eV": 2.61, "neighbours_there_Å": "O 2.01, O 2.06, O 2.11, O 2.23, O 2.28, O 2.53", "guest_moves_Å": 3.5, "film's_largest_move_Å": 1.8, "lesser_sites_passed": 4}, {"neighbours_at_the_top_Å": "O 1.94, O 2.03, O 2.11, O 2.19, O 2.36", "next_site_eV": 2.26, "neighbours_there_Å": "O 1.99, O 2.11, O 2.19, O 2.25, O 2.26, O 2.34, O 2.40", "guest_moves_Å": 2.8, "film's_largest_move_Å": 1.8}], "film's_bonds_changed_at_the_end": {"broken": {"Mg–O": 13, "Si–O": 1}, "made": {"Mg–O": 15, "Si–O": 1}}, "lasting_change_in_the_film_eV": 0.38}}}, "doubts": ["Some of these results are doubtful; see the notes after them."], "notes_on_the_results": {"doubts": ["In cell 1 the guest leaves the film damaged, so a lower way probably exists, which may be a collective one."]}, "run_times": ["further relaxations at one charge, in r²SCAN at the searches' cutoff, in our DFT code, 2 runs (111 atoms): 72 to 104 s each on one H100.", "a stretch of the search for hops, in r²SCAN at the searches' cutoff, in our DFT code, 6 runs (111 atoms): 351 to 765 s each on one H100.", "searches for saddles and their ends with a learned potential, and not DFT, 6 runs (111 atoms): 408 to 796 s each on one shared H100.", "saddles from proposed paths, in r²SCAN at the searches' cutoff, in our DFT code, 3 runs (111 atoms): 85 to 96 s each on one H100.", "bands that could complete a lower chain, in r²SCAN at the searches' cutoff, in our DFT code, 3 runs (111 atoms): 38 to 76 s each on one H100.", "relaxations of the film with the guest taken out, in r²SCAN at the searches' cutoff, in our DFT code, 3 runs (110 atoms): 254 to 450 s each on 4 vCPUs (AMD EPYC 9755).", "single points in r²SCAN, with the search for lower states, in our DFT code, 9 runs (110 to 111 atoms): 91 to 520 s each on 8 vCPUs (AMD EPYC 9755).", "single points in r²SCAN, then r²SCAN+rVV10, then PBEsol, with the search for lower states, in our DFT code, 4 runs (111 atoms): 127 to 166 s each on 8 vCPUs (AMD EPYC 9755).", "single points in HSE06, then DD-PBE0, with the search for lower states, in our DFT code, 4 runs (111 atoms): 14 to 27 s each on one H100."]}